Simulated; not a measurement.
{"formula": "Sr2BiSbS5", "space_group": "Cmc2_1", "property": "Bader charges", "method": {"name": "r²SCAN+rVV10, with Bader's analysis of the density", "program": "our DFT code", "known_error": "In our tests on over 100 crystals, our DFT code's and VASP's mean charges of an element differed by 0.01 e in the median, and by about 0.3 e at most, in perchlorates, where our DFT code's match a calculation with all the electrons."}, "notes": ["Sites are numbered by element in the order of the structure's list, and are given only where an element's atoms differ by 0.05 e or more.", "A Bader charge is not an oxidation state: in a salt it's usually smaller, and in an alloy it also counts how the atoms share the space.", "Our own script averages the atoms' charges, and gives any maximum of the density on a bond between two like atoms of a non-metal or metalloid to those atoms.", "The values leave out spin–orbit coupling.", "The remaining notes are on the crystal's structure and ground state.", "Without spin–orbit coupling, the gap in r²SCAN+rVV10 of a compound of Pb, Bi or Po can be far wider than the real one, as it is in PbTe and Bi₂Te₃.", "With spin–orbit coupling a gap in r²SCAN+rVV10 is usually too narrow, so it needn't be nearer the real one than the gap without."], "structure": {"cell": {"a": 4.147, "b": 17.727, "c": 12.63}, "sites": [["Sr", "4a", 0, 0.1025, 0], ["Sr", "4a", 0, 0.1311, 0.3708], ["Bi", "4a", 0, 0.2191, 0.6499], ["Sb", "4a", 0, 0.4588, 0.223], ["S", "4a", 0, 0.0639, 0.5995], ["S", "4a", 0, 0.2718, 1.0013], ["S", "4a", 0, 0.3262, 0.3035], ["S", "4a", 0, 0.3697, 0.6827], ["S", "4a", 0, 0.4937, 0.9157]], "relaxed_in": "r²SCAN+rVV10", "starting_structure": "a calculated one from the Alexandria database"}, "values": {"mean_charges_e": {"Sr": 1.56, "Bi": 1.33, "Sb": 1.18, "S": -1.13}, "charges_of_unlike_sites_e": {"S1": -0.97, "S2": -1.15, "S3": -1.05, "S4": -1.26, "S5": -1.21}, "mean_basin_volumes_Å3": {"Sr": 19.5, "Bi": 22.1, "Sb": 22.5, "S": 29.7}}, "ground_state": {"method": "r²SCAN+rVV10", "program": "our DFT code", "energy_above_hull_meV_per_atom": 102, "magnetic_order": "none"}, "notes_on_the_results": {"notes": ["The remaining notes are on the crystal's structure and ground state.", "Spin–orbit coupling takes the ground state's density of states at the Fermi level from 0.00 to 0.02 per eV per atom."]}, "run_times": {"this_property": ["Our DFT code, r²SCAN+rVV10 single point with Bader charges (18 atoms, 120 k-points): 26 s on 16 vCPUs (AMD EPYC)."]}}